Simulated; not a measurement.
{"material": "amorphous SiO₂/largely crystalline HfO₂ with an oxide layer of 50% La and 50% Mg", "family": "dipole layers between amorphous silica and largely crystalline hafnia", "design": {"dopant": "La", "codopant": "Mg", "share": 50}, "added_cations_1e14_per_cm2": {"La": 3.63, "Mg": 3.63}, "method": "Learned potentials made this structure. NEP89 quenched the two films, and PET-MAD relaxed them, and then, with every mass set to 25 u, melted the middle of the stack at 5000 K, held it at 3200 K for 4.5 ps, cooled it to 1400 K in 9 ps and then to 100 K, and relaxed it. r²SCAN at 500 eV (PAW, Γ point, dipole correction) then relaxed it for up to 12 steps, towards 0.12 eV/Å. Atoms tagged 0 stayed where the potentials put them, and those tagged 2 moved as one body. The undoped stacks' and crystalline oxides' values were calculated beforehand in the DFT code, with the same PAW files. A threshold shift is the vacuum step of a blank, which is the same stack with a layer of HfO₂, less this stack's.", "check_against_measurements": "This method missed its check: for six elements, differences between mean shifts were 0.32 V off, where 0.25 was allowed and predicting no change gives 0.44. That supports a large change's direction, and not its size. The other quantities are unchecked.", "limits": "There is no silicon channel, gate metal or fixed charge, and the layer was put at the interface by hand. The potentials have no explicit long-range electrostatics. PET-MAD's energies favour large dipoles more than r²SCAN's do, so it probably exaggerates differences between layers. The slab's free faces can set its gap. The melt's height is fixed by an assumed volume for each oxide, which the added thickness mostly repeats.", "note": "This is one small glass. Its step scatters from glass to glass by 0.6 to 1.2 V, depending on the layer, so only the mean of many is a prediction. A state's shares are as the DFT code divides it among the atoms, and another division would give other shares.", "zero_of_the_shifts": "The blank only adds HfO₂ to HfO₂, which should shift nothing, yet its vacuum step lies 0.26 ± 0.05 V from that of the stack with no layer, for an unknown cause. So the zero of these shifts is unsure by about that much, and those from the blank were mostly more negative than the measured ones.", "threshold_shift_of_all_cells_V": {"mean": -0.512, "standard_error": 0.077, "cells": 128, "mean_from_the_stack_with_no_layer": -0.247}, "r2SCAN": {"vacuum_step_hafnia_less_silica_eV": -1.325, "slab_gap_eV": 4.086, "highest_filled_state_shares": {"Si": 0.05, "O": 0.94, "Hf": 0.0, "Mg": 0.01, "La": 0.01}, "lowest_empty_state_shares": {"Si": 0.0, "O": 0.39, "Hf": 0.61, "Mg": 0.0, "La": 0.0}, "threshold_shift_V": -0.516, "largest_force_left_eV_per_angstrom": 0.057, "dopants": {"La": {"effective_coordination_number": 4.9, "oxygen_bond_angstrom": 2.383, "share_of_its_oxygens_on_Si": 0.47, "share_of_its_oxygens_on_Hf": 0.63}, "Mg": {"effective_coordination_number": 3.92, "oxygen_bond_angstrom": 1.99, "share_of_its_oxygens_on_Si": 0.43, "share_of_its_oxygens_on_Hf": 0.64}}, "Si_O_Si_bridges": 42, "oxygens_on_one_Si": 12, "O_O_bonds": 0}, "structure_from_the_learned_potentials": {"cell_angstrom": [10.5, 10.5, 29.0], "elements": "Si O O O O Si Si O O O Si O Si O O Si Si O Si Si O O O O O O O Si O O Si O O O O O O O Si O Si Si O O Si O Si O O O O Si O O O O Si O O O Si O O Si O O Si O O Si Si Si O O O O Hf O O Hf Hf O O O O O Hf O O O O O Hf O O O Hf O O O O O O Hf O O Hf Hf Hf O O O O O Hf O O Hf Hf Hf O O Hf O O Hf O O O O Hf Hf O O Hf O Hf O Hf Hf O Hf Hf O O Mg La La La O Mg O O O O O O La O Mg Mg O", "tags": "111110100100100011010101010011010011110010011010100100100001111001011011112111211211121112121122212211112122121221111112222221212122112222122222111111111111111111", "positions_angstrom": [[9.11, 3.075, 12.513], [8.63, 9.763, 13.006], [6.438, 8.956, 12.383], [0.22, 10.194, 14.852], [7.096, 2.679, 19.288], [1.683, 9.349, 6.061], [9.162, 6.91, 9.768], [3.358, 4.165, 8.657], [4.925, 0.256, 5.819], [8.428, 8.15, 10.585], [9.61, 0.079, 6.246], [5.833, 0.377, 8.286], [4.93, 2.853, 10.964], [0.012, 7.313, 8.938], [5.95, 8.423, 5.49], [5.747, 9.278, 8.556], [7.697, 2.188, 10.076], [4.368, 4.265, 11.618], [7.364, 8.308, 6.334], [9.219, 5.925, 12.606], [2.105, 6.207, 7.905], [2.38, 4.942, 13.222], [8.967, 1.576, 6.068], [8.17, 2.079, 13.374], [4.511, 8.769, 7.61], [5.372, 8.645, 10.015], [7.072, 8.589, 7.917], [4.584, 9.181, 6.016], [7.338, 0.786, 10.776], [2.652, 0.019, 14.452], [1.116, 0.447, 8.366], [0.157, 3.304, 13.006], [8.209, 4.13, 6.758], [3.106, 8.949, 5.338], [10.416, 5.824, 13.713], [3.973, 6.873, 11.961], [6.344, 3.129, 10.177], [5.345, 2.027, 12.316], [8.014, 2.541, 6.99], [8.266, 6.064, 8.658], [2.735, 7.667, 16.136], [0.682, 6.831, 7.533], [0.907, 7.991, 6.455], [2.789, 8.641, 10.479], [7.991, 8.538, 12.128], [1.533, 2.036, 8.352], [1.472, 9.49, 14.074], [8.243, 2.182, 8.562], [2.063, 5.33, 10.712], [2.145, 10.183, 7.373], [6.48, 2.259, 6.582], [2.087, 9.932, 11.202], [10.131, 0.107, 7.803], [10.202, 5.732, 6.877], [8.364, 4.548, 12.786], [7.892, 6.78, 6.164], [8.597, 5.654, 7.108], [3.987, 2.076, 7.392], [8.492, 9.428, 5.926], [9.628, 5.983, 11.045], [3.225, 5.386, 11.91], [3.983, 6.471, 9.48], [8.963, 2.812, 10.935], [5.31, 1.259, 7.023], [0.48, 10.253, 5.367], [3.816, 2.165, 9.997], [3.064, 2.584, 8.59], [1.181, 10.497, 9.934], [8.347, 7.208, 13.049], [2.675, 5.5, 9.224], [4.091, 7.72, 10.488], [0.94, 4.519, 13.867], [7.967, 4.869, 15.815], [5.662, 0.384, 14.307], [2.01, 9.248, 21.848], [1.868, 8.056, 14.804], [7.218, 9.507, 17.921], [1.963, 10.469, 17.951], [9.008, 9.248, 21.846], [3.8, 9.297, 18.316], [0.099, 9.128, 18.101], [3.76, 8.922, 23.661], [0.373, 7.797, 19.579], [5.796, 6.034, 14.237], [9.086, 0.105, 17.796], [2.006, 1.276, 21.646], [0.258, 3.98, 18.445], [9.924, 8.069, 16.488], [3.74, 5.343, 19.998], [5.509, 3.997, 21.846], [7.267, 0.136, 19.876], [9.01, 4.0, 21.85], [5.392, 6.463, 19.502], [0.267, 2.58, 19.883], [3.759, 1.23, 23.601], [0.258, 6.482, 23.611], [3.761, 10.361, 22.13], [7.27, 9.085, 15.968], [7.259, 6.48, 23.606], [2.01, 4.0, 21.845], [0.181, 0.064, 19.894], [5.752, 8.222, 18.477], [3.755, 0.08, 19.975], [5.501, 1.517, 19.549], [0.262, 3.67, 23.66], [3.64, 7.811, 19.624], [5.509, 7.776, 23.236], [0.258, 10.363, 22.131], [7.401, 4.051, 17.59], [7.258, 3.671, 23.662], [1.66, 2.64, 17.77], [0.258, 8.924, 23.66], [9.007, 1.277, 21.65], [3.839, 2.505, 19.133], [2.034, 6.576, 19.495], [6.194, 2.92, 16.48], [0.259, 5.3, 20.071], [9.016, 1.423, 19.417], [9.103, 6.608, 19.614], [9.008, 7.777, 23.237], [9.01, 6.528, 21.652], [3.76, 6.48, 23.608], [5.508, 2.525, 23.236], [5.507, 1.276, 21.65], [0.259, 1.23, 23.603], [2.011, 1.42, 19.44], [7.257, 8.922, 23.661], [8.528, 8.268, 18.777], [5.507, 6.524, 21.653], [2.017, 7.951, 17.617], [9.009, 2.525, 23.236], [2.008, 7.778, 23.24], [9.241, 5.433, 17.978], [7.286, 5.702, 20.006], [0.26, 5.115, 22.137], [5.51, 9.247, 21.844], [3.76, 5.114, 22.135], [7.26, 1.229, 23.607], [6.917, 0.544, 12.742], [7.26, 5.112, 22.135], [2.008, 6.528, 21.656], [2.009, 2.525, 23.232], [7.26, 10.363, 22.133], [3.759, 3.671, 23.66], [5.706, 5.202, 17.973], [5.231, 1.257, 16.024], [3.635, 4.173, 17.085], [6.387, 4.035, 14.29], [1.428, 1.619, 15.699], [1.194, 9.293, 12.472], [3.919, 1.083, 13.454], [3.673, 2.332, 15.368], [3.444, 6.258, 16.006], [9.167, 2.834, 17.848], [3.098, 0.443, 11.842], [3.946, 8.806, 16.306], [1.771, 5.28, 18.013], [5.497, 8.111, 14.543], [1.057, 4.036, 15.373], [9.372, 6.205, 16.147], [9.051, 9.282, 15.105], [5.41, 0.304, 17.814]]}, "structure_after_r2SCAN": {"cell_angstrom": [10.5, 10.5, 29.0], "elements": "Si O O O O Si Si O O O Si O Si O O Si Si O Si Si O O O O O O O Si O O Si O O O O O O O Si O Si Si O O Si O Si O O O O Si O O O O Si O O O Si O O Si O O Si O O Si Si Si O O O O Hf O O Hf Hf O O O O O Hf O O O O O Hf O O O Hf O O O O O O Hf O O Hf Hf Hf O O O O O Hf O O Hf Hf Hf O O Hf O O Hf O O O O Hf Hf O O Hf O Hf O Hf Hf O Hf Hf O O Mg La La La O Mg O O O O O O La O Mg Mg O", "tags": "111110100100100011010101010011010011110010011010100100100001111001011011112111211211121112121122212211112122121221111112222221212122112222122222111111111111111111", "positions_angstrom": [[9.066, 2.958, 12.462], [8.604, 9.68, 12.914], [6.427, 8.846, 12.276], [0.155, 9.968, 14.693], [7.021, 2.446, 19.003], [1.683, 9.349, 6.061], [9.179, 6.874, 9.751], [3.358, 4.165, 8.657], [4.925, 0.256, 5.819], [8.434, 8.101, 10.537], [9.61, 0.079, 6.246], [5.833, 0.377, 8.286], [4.905, 2.843, 10.937], [0.012, 7.313, 8.938], [5.95, 8.423, 5.49], [5.747, 9.278, 8.556], [7.655, 2.132, 10.046], [4.328, 4.249, 11.586], [7.364, 8.308, 6.334], [9.152, 5.81, 12.536], [2.105, 6.207, 7.905], [2.307, 4.869, 13.169], [8.967, 1.576, 6.068], [8.128, 1.953, 13.31], [4.511, 8.769, 7.61], [5.326, 8.638, 9.996], [7.072, 8.589, 7.917], [4.584, 9.181, 6.016], [7.25, 0.719, 10.693], [2.56, -0.158, 14.244], [1.116, 0.447, 8.366], [0.122, 3.184, 12.946], [8.209, 4.13, 6.758], [3.106, 8.949, 5.338], [10.314, 5.69, 13.687], [3.89, 6.89, 11.922], [6.324, 3.11, 10.162], [5.304, 1.989, 12.27], [8.014, 2.541, 6.99], [8.266, 6.064, 8.658], [2.652, 7.449, 15.865], [0.682, 6.831, 7.533], [0.907, 7.991, 6.455], [2.683, 8.475, 10.246], [7.979, 8.444, 12.064], [1.533, 2.036, 8.352], [1.397, 9.293, 13.884], [8.243, 2.182, 8.562], [2.035, 5.342, 10.693], [2.145, 10.183, 7.373], [6.48, 2.259, 6.582], [2.084, 9.761, 11.061], [10.131, 0.107, 7.803], [10.202, 5.732, 6.877], [8.311, 4.429, 12.674], [7.892, 6.78, 6.164], [8.597, 5.654, 7.108], [3.987, 2.076, 7.392], [8.492, 9.428, 5.926], [9.633, 5.917, 11.006], [3.19, 5.374, 11.896], [4.044, 6.39, 9.46], [8.955, 2.684, 10.893], [5.31, 1.259, 7.023], [0.48, 10.253, 5.367], [3.772, 2.145, 10.008], [3.064, 2.584, 8.59], [1.165, 10.481, 9.912], [8.308, 7.109, 12.988], [2.675, 5.5, 9.224], [4.06, 7.678, 10.414], [0.88, 4.417, 13.804], [7.838, 4.676, 15.557], [5.57, 0.216, 14.138], [1.905, 9.0, 21.514], [1.785, 7.834, 14.535], [7.116, 9.272, 17.648], [1.864, 10.239, 17.65], [8.904, 9.0, 21.513], [3.715, 9.066, 18.03], [0.015, 8.905, 17.814], [3.656, 8.673, 23.327], [0.267, 7.553, 19.269], [5.658, 5.818, 13.843], [8.984, -0.12, 17.472], [1.901, 1.027, 21.313], [0.166, 3.752, 18.105], [9.833, 7.83, 16.235], [3.647, 5.106, 19.657], [5.404, 3.748, 21.513], [7.163, -0.097, 19.564], [8.905, 3.752, 21.516], [5.29, 6.236, 19.184], [0.158, 2.345, 19.551], [3.654, 0.981, 23.267], [0.154, 6.233, 23.278], [3.656, 10.112, 21.796], [7.17, 8.836, 15.71], [7.155, 6.232, 23.272], [1.906, 3.751, 21.511], [0.076, -0.177, 19.576], [5.644, 7.993, 18.18], [3.656, -0.153, 19.663], [5.416, 1.291, 19.245], [0.157, 3.422, 23.326], [3.538, 7.581, 19.331], [5.404, 7.527, 22.903], [0.154, 10.114, 21.797], [7.301, 3.866, 17.332], [7.153, 3.422, 23.328], [1.586, 2.402, 17.483], [0.154, 8.675, 23.326], [8.902, 1.028, 21.316], [3.751, 2.27, 18.85], [1.932, 6.348, 19.184], [6.061, 2.72, 16.272], [0.153, 5.052, 19.743], [8.915, 1.204, 19.086], [9.007, 6.371, 19.286], [8.904, 7.528, 22.904], [8.906, 6.279, 21.319], [3.656, 6.231, 23.275], [5.404, 2.276, 22.902], [5.402, 1.027, 21.316], [0.154, 0.981, 23.269], [1.912, 1.184, 19.128], [7.153, 8.673, 23.327], [8.416, 8.048, 18.509], [5.402, 6.275, 21.319], [1.923, 7.716, 17.33], [8.905, 2.276, 22.902], [1.904, 7.529, 22.907], [9.164, 5.213, 17.651], [7.19, 5.422, 19.653], [0.155, 4.866, 21.804], [5.406, 8.998, 21.511], [3.656, 4.865, 21.802], [7.155, 0.98, 23.274], [6.866, 0.422, 12.647], [7.155, 4.863, 21.801], [1.903, 6.279, 21.322], [1.905, 2.276, 22.899], [7.156, 10.114, 21.8], [3.654, 3.422, 23.327], [5.6, 5.027, 17.631], [5.099, 1.073, 15.815], [3.55, 3.952, 16.837], [6.23, 3.828, 14.077], [1.305, 1.438, 15.424], [1.13, 9.151, 12.282], [3.864, 0.918, 13.298], [3.564, 2.164, 15.091], [3.38, 6.055, 15.726], [9.062, 2.612, 17.522], [3.243, 0.12, 11.677], [3.839, 8.604, 16.021], [1.681, 5.058, 17.717], [5.409, 7.873, 14.314], [0.947, 3.917, 15.305], [9.304, 5.981, 15.82], [8.965, 9.09, 14.938], [5.312, 0.068, 17.532]]}, "run_times": ["melt and quench of 2 cells with the learned potential PET-MAD, 64 runs (162 atoms): 2,331 to 4,431 s each on 4 vCPUs (AMD EPYC, Intel Xeon).", "r²SCAN relaxation, 128 runs (162 atoms): 132 to 919 s each on 16 vCPUs (AMD EPYC, Intel Xeon).", "HSE06 single point, 4 runs (162 atoms): 407 to 680 s each on 16 vCPUs (AMD EPYC, Intel Xeon)."]}